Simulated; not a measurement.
{"formula": "NaCaAlF6·H2O", "space_group": "P2_1/c", "property": "refractive index and optical absorption", "method": {"name": "r²SCAN by independent particles, moved to HSE06's gap, without excitons, local fields, phonons or spin–orbit coupling", "program": "dft", "known_error": "In our tests on 54 crystals with direct gaps over 1.2 eV, it missed the refractive index measured below the gap by 3% on average, while Abbe numbers were about a quarter too high, and absorption near the edge was often only half the measured."}, "notes": ["The onsets share the error of HSE06's gap. In our tests on 19 crystals other than halides to which it gave over 6 eV, HSE06 missed the measured gap, mostly an edge of absorption, by 0.65 eV on average, and was usually too narrow.", "The remaining notes are on the crystal's structure and ground state.", "The gap of a halide in r²SCAN is typically 25 to 35% too narrow, by our tests."], "values": {"refractive_index_at_long_wavelengths": 1.42, "electronic_permittivity": 2.01, "refractive_index_at_589_nm": 1.42, "refractive_index_at_589_nm_by_polarisation": {"at 46° from a": 1.42, "along b": 1.43, "at 40° from c": 1.43}, "birefringence_at_long_wavelengths": 0.013, "birefringence_at_589_nm": 0.013, "abbe_number": 120, "onset_of_direct_absorption_at_1_per_μm_eV": 9.2, "onset_above_band_gap_eV": 0.1, "onset_of_direct_absorption_at_10_per_μm_eV": 10.23, "direct_absorption_at_589_nm_per_μm": 0, "efficiency_of_an_ideal_solar_cell_0.5_μm_thick_by_direct_absorption_percent": 0.0}, "measured": ["Measured: refractive index 1.414 (thomsenolite, single crystal, at 589 nm, monoclinic).", "Measured: refractive index 1.414 (thomsenolite, at 589 nm, single listed value).", "Measured: size of the birefringence 0.008 (thomsenolite, single crystal, at 589 nm)."], "structure": {"cell": {"a": 5.546, "b": 5.515, "c": 16.065, "beta": 96.2}, "sites": [["Na", "4e", 0.247, 0.134, 0.2522], ["Ca", "4e", 0.3112, 0.6711, 0.4013], ["Al", "4e", 0.2171, 0.6755, 0.1394], ["O", "4e", 0.2989, 0.1577, 0.0075], ["H", "4e", 0.1926, 0.102, 0.0482], ["H", "4e", 0.2419, 0.1804, 0.4917], ["F", "4e", 0.0524, 0.5344, 0.6256], ["F", "4e", 0.064, 0.0092, 0.3733], ["F", "4e", 0.1825, 0.6984, 0.2504], ["F", "4e", 0.2406, 0.66, 0.0291], ["F", "4e", 0.4034, 0.0909, 0.6595], ["F", "4e", 0.4901, 0.6388, 0.6573]], "relaxed_in": "r²SCAN", "starting_structure": "a measured one from the Crystallography Open Database"}, "ground_state": {"method": "r²SCAN", "program": "dft", "energy_above_hull_meV_per_atom": 0, "magnetic_order": "none"}, "notes_on_the_results": {"notes": ["Every transition is moved up by 1.33 eV, which makes the least direct gap 9.09 eV, as in HSE06. That is also its band gap.", "The transition across r²SCAN's least direct gap, at Γ, is allowed: its Kane energy 2|p|²/m is 1.19 eV, as a mean over polarisations.", "Some polarisation reaches 1 per μm at 9.11 eV, and at 9.71 eV all of them do, a spread of 0.59 eV. The first polarisation lies at 37° from c and the last at 33° from a, 87° apart.", "Up to 16 eV, the mean ε₂, smoothed by 0.1 eV, has a peak of 1.7 at 12.4 eV."]}, "run_times": {"this_property": ["HSE06 single point with band energies (48 atoms, 12 k-points, bands at 7 k-points): 37 s on 16 vCPUs (AMD EPYC).", "r²SCAN single point with independent-particle optics (48 atoms, 40 k-points, 20-point k-mesh for the optics, 304 bands, k·p interpolation between the k-points): 61 s on 16 vCPUs (AMD EPYC).", "r²SCAN single point with independent-particle optics (48 atoms, 40 k-points, 1 k-point for the optics, 117 empty bands): 24 s on 16 vCPUs (AMD EPYC).", "Together these used 33 vCPU-minutes."]}}